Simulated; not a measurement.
{"formula": "BaCrO4", "space_group": "P2_1/c", "property": "large polarons", "method": {"name": "r²SCAN, by Fröhlich's model and Feynman's solution of it, from the band masses, the Born charges and the vibrations at Γ", "program": "dft", "known_error": "In our tests on six simple semiconductors and halides, the electrons' coupling lay within 20% of the value that follows from measurements in five (listed by Devreese, arXiv:cond-mat/0004497) and was half of it in CuCl (whose measured phonon we took from memory), and holes, edges of d or f bands and compounds of Pb, Bi or Po weren't tested."}, "notes": ["Masses are in electron masses, at the polar phonons' energy from each band edge, and α is the Fröhlich coupling. The model leaves out short-range forces, which can trap a carrier whatever its α.", "Here k is in the reciprocal vectors of the cell that is given.", "The remaining notes are on the crystal's structure and ground state.", "In a chromate or an alkali metal's vanadate, the gap in r²SCAN can be too wide, as four were by 15 to 23% in our tests."], "values": {"electron_frohlich_coupling": null, "electron_polaron_binding_meV": null, "electron_polaron_mass_m_e": null, "hole_frohlich_coupling": 7.03, "hole_polaron_binding_meV": null, "hole_polaron_mass_m_e": null, "mean_longitudinal_polar_phonon_meV": 35}, "structure": {"cell": {"a": 7.006, "b": 7.715, "c": 9.024, "beta": 127.08}, "sites": [["Ba", "4e", 0.1723, 0.1623, 0.2752], ["Cr", "4e", 0.3039, 0.6704, 0.1935], ["O", "4e", 0.1102, 0.669, 0.6216], ["O", "4e", 0.2112, 0.5128, 0.2573], ["O", "4e", 0.3131, 0.6122, 0.0233], ["O", "4e", 0.4251, 0.2298, 0.1353]], "relaxed_in": "r²SCAN", "starting_structure": "a guess, made by putting other elements into another crystal's structure, and relaxing or resizing it with learned potentials"}, "ground_state": {"method": "r²SCAN", "program": "dft", "energy_above_hull_meV_per_atom": 0, "magnetic_order": "none"}, "notes_on_the_results": {"notes": ["ε∞ is 3.33 and ε₀ is 8.90, and 1/ε∞ − 1/ε₀, as a mean over directions, is 0.188. The longitudinal polar modes that screen most lie between 19 and 123 meV. One mean stands for them only roughly.", "Electrons, at a point near k = (0.05, 0, −0.36): the conductivity mass is 7.4, and α uses ⟨√m⟩² = 7.1. Summed over the polar modes, α is 10.44, and with a mean phonon of 35 meV the length √(ħ/2mω) is 3.9 Å. The polaron is bound by 511 meV, and its mass is 1200. By direction and band, the masses run from about 3.8 to 20 or more, so one mass stands for them only roughly. The polaron's binding and mass are unsure, since so strongly coupled a carrier may well trap itself and hop, which a large polaron's model doesn't describe. Many carriers would lie further from the edge than the band was followed, so the conductivity mass and the polaron's mass are rough. None of these numbers for the electrons counts as a value, since in some directions their band turns back short of the energy at which its mass is fitted, so that the fitted masses jump from one direction to the next, and since in r²SCAN another valley at a point near k = (0.5, 0.23, 0), or a flat stretch of the band, lies within 0.05 eV of their edge, and the model leaves that out.", "Holes, at the zone-boundary point k = (0.5, 0, 0): the conductivity mass is 3.5, and α uses ⟨√m⟩² = 3.2. Summed over the polar modes, α is 7.03, and with a mean phonon of 35 meV the length √(ħ/2mω) is 5.8 Å. The polaron is bound by 288 meV, and its mass is 59. The polaron's binding and mass count as no value, since so strongly coupled a carrier may well trap itself and hop, which a large polaron's model doesn't describe. Another valley at a point near k = (0.24, 0.29, −0.25), 0.06 eV further from the gap, is left out.", "Each band within 0.12 eV of an edge is calculated out to 0.4 Å⁻¹ from it, and interpolated smoothly between the calculated directions. The conductivity mass is from the carriers' mean squared speed in those bands, by Boltzmann's weights. Their kT is set to two fifths of the phonons' energy, so that a parabolic band's current would be carried at that energy.", "For the coupling and the range of masses, a band is taken as a parabola in each direction, which understates α and the polaron's mass where it flattens further out. Where it doesn't reach the phonons' energy, the parabola is fitted where it comes nearest to that, and is rough. In the coupling, a split-off band counts by its Boltzmann factor at 300 K, or is left out if it's over 0.04 eV away and flat in some direction. A polaron's mass is the conductivity mass times the factor that Feynman's whole solution gives for the ellipsoid that best fits its band."]}, "run_times": {"this_property": ["r²SCAN DFPT Γ-point phonons, permittivity and Born charges with their ground state (24 atoms, 24 k-points, further k-points of its own for the field's response): 1.7 min on 16 vCPUs (Intel Xeon).", "r²SCAN single point with band energies, 5 runs (24 atoms, 24 k-points): from 8 s (bands at 15 k-points) to 34 s (bands at 105 k-points) on 16 vCPUs (Intel Xeon), summing to 96 s.", "r²SCAN single point with band energies, 3 runs (24 atoms, 24 k-points): from 10 s (bands at 1 k-point) to 14 s (bands at 9 k-points) on 4 vCPUs (Intel Xeon), summing to 38 s.", "Together these used 55 vCPU-minutes."]}}